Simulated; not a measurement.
{"film": "amorphous In–Ga–Zn oxide (In:Ga:Zn = 3:1:2)", "defect": "one added H", "series": "Added H atoms in amorphous In–Ga–Zn oxide (In:Ga:Zn = 3:1:2), from site to site", "method": "Plane-wave PAW DFT in our DFT code, at the one k-point (¼, ¼, ¼) and at the film's own fixed lattice. r²SCAN found the structures, with the middle of a smooth cutoff at 330 eV in the searches and then at 540 eV. HSE06, DD-PBE0 and HISS are single points at those structures, at 510 eV. DD-PBE0 has 1/ε∞ = 0.26 of exact exchange, by the film's calculated ε∞, and HISS is a double range-separated hybrid. An even number of electrons was relaxed without spin, and then tested for a lower magnetic state in r²SCAN, but in the hybrids only at saddles with a narrow gap. \"HSE06, relaxed\" is no single point, but has each structure converged again in HSE06. At each charge DFT relaxed starting structures about the site, and for a full shell that stayed there a learned potential proposed more. The lowest form at the site was taken, which needn't be the lowest in the cell. Where hops were searched, it then settled, step by step, into any lower minimum that it reaches with its electrons kept, either over less than 0.2 eV or, if that minimum is no hop away, by a way no higher than its lowest hop. Values are for the settled form unless they say otherwise. H was searched throughout one sphere, of radius 3.5 Å about an O, so its forms lie at different places. At +1 it's a hydroxyl. At −1 it was searched as H⁻ on metal, and separately as a hydroxyl beside two electrons that metals trap within 4.2 Å of the H, and a level takes the lower of those in each method unless it says otherwise. That second search mostly began by drawing two metals together as the O between them made way. It had no learned potential, hops or settling, so how fast its form arises is unknown, and charge 0 wasn't started from it. A hop moves an O or H by over 1.5 Å to another site, or changes what an H is bonded to. It keeps any trapped electrons at every minimum and saddle on its way, and in r²SCAN has a barrier back of at least 0.15 eV. Its barrier is r²SCAN's highest saddle over the start, with no zero-point energy or correction for images. Where it has several, those within 0.1 eV of that one were tested too, and some lower ones, as where its prefactor is large. Its rate adds the waiting time over any of them that lengthens the wait by a quarter or more in some method. An untested one may still be the slowest. A rate is along that one way, and counts no time in any minimum but the start. A hop's end may fall further. A single hop may be undone, so these aren't the activation energies of diffusion. Climbing-image nudged elastic bands (NEBs) ran towards the likeliest neighbouring minima. A saddle was sought at each hump, and any that converged was relaxed down both sides, until saddles, or NEBs with no hump, joined the two ends, or a few rounds had run. The lowest hops found are given, with each sort of end in turn. Rates are from harmonic transition-state theory with quantum modes and no thermal expansion, times Skodje and Truhlar's tunnelling factor for a parabolic barrier. A prefactor is one saddle's rate divided by exp(−barrier/kT), so it includes the zero-point energy, which the barrier leaves out. Every method's rate has r²SCAN's prefactor, in which any other mode within 15 cm⁻¹ of zero counts as 15. The modes are the whole cell's, at the lower cutoff. Structures and charges are r²SCAN's. In, Ga and Zn count as bonded to O within 2.65, 2.35 and 2.5 Å, and to H within 2.45, 2.2 and 2.25. A bond to O is broken or made if it passes that by 0.15 Å on both sides. Coordinates are in Å from the O, the vacant site, the H or the middle of two H.", "film's_making": "The film is modelled by 7 cubic, periodic and stoichiometric cells of 168 atoms, with no surface and no hydrogen of their own. A learned potential cooled each from a melt, at 10 K/ps from 1,900 to 700 K, at no pressure. 1 more of this film's cells was dropped for beginning to crystallise. r²SCAN relaxed the cells to zero pressure, though a cube keeps a shear stress of about 1 GPa, and aged them: it put a vacancy (neutral, and +2) or a proton at each O, or a hydride beside each metal atom, relaxed, undid that and relaxed again, and kept any form that was over 0.04 eV lower with no O–O or metal–metal bond. A wider search can still find lower ones. A sputtered or ALD film isn't made so, and its structure may differ.", "known_errors": "At 34 sites r²SCAN's search was repeated with twice the effort and another seed. Of their 50 lowest barriers, 37 stayed within 0.05 eV. The rest moved by a median of 24%, and three several-fold, mostly as the defect began in another form. At the full cutoff and with opposite finite differences, 12 hops' r²SCAN prefactors moved by 0.08 of a decade (root mean square; 20%), but the harmonic approximation itself wasn't tested. Converged again in cells eight times as large, in r²SCAN at the lower cutoff, 61 barriers moved by 0.10 eV (root mean square; 12% of their mean), and most where the defect rearranges the film widely. Nine more had saddles whose filled level lay over r²SCAN's conduction edge or within 0.3 eV of it, and at least four of those ionised. Even with their electrons kept at the defect, the nine fell by 25% on average (17% in HSE06 at those structures), and two by over 75%. At the same structures, 31 r²SCAN barriers differed in VASP by 0.05 eV (root mean square; 6%). Against the RPA at the same structures, 36 barriers of defects with H were on average 12% lower in r²SCAN, and 7 to 8% in HSE06 and DD-PBE0, while HISS's scattered by 12%. For 24 of bare vacancies, the root mean square difference was 5% in HSE06 and DD-PBE0, 10% in r²SCAN and 14% in HISS. ", "lab_check": "We found no measurement of single hops in a film, or of H⁻'s, so only H⁺'s long-range diffusion was tested. For H⁺ in crystalline In₂O₃, HSE06's diffusivity at 450 °C was 6 times the measured one, within our bar of 30 times, but its activation energy was 44% (0.21 eV) too high, which misses our bar of 25%. In amorphous InGaZnO₄, HSE06's diffusivity (a geometric mean of eight cells) was off from four measured ones by a factor of 12 (from the logarithms' root mean square), within the bar of 30, being about 12 times too low at 100 °C and 19 times too high at 400. Its activation energy was 54% (0.44 eV) over the slope through those four, which misses the bar of 25%, and the other methods' were 46 to 68% over. The search was widened after the first comparison, in which HSE06 had a factor of 14 and 61%. The four are from one study, by way of a later paper's figure, of films rich in H whose ratio we took to be 1:1:1, and don't lie on one line: deuterium's slope up to 200 °C is 0.89 eV, and H's from 300 °C is 1.29. In crystalline ZnO, where we set no bar as measured slopes disagree, HSE06's diffusivity at 300 °C was about 85 times two measured ones, which traps may lower. Models of films' anneals and transistors' drift that were built on like calculations have missed their tests against measurements.", "cell": {"atoms": "In36 Ga12 Zn24 O96", "side_Å": 12.97, "film's_density_g/cm³": 6.19}, "site": "cell 1, site 154, an O that was chosen at random, apart from its cell's others", "charges": [{"charge": "+1", "start": {"hydrogen_is": "a hydroxyl", "hydrogen": [{"nearest_O_Å": 1.046, "next_O_Å": 1.45, "between_those_O_Å": 2.49, "nearest_O's_metals": "Zn at 1.94 Å (4 O), In at 2.13 Å (6 O), In at 2.31 Å (5 O)", "Bader_charge_e": 0.62}]}, "search": "27 relaxations at neighbouring places, 63 NEBs and 70 saddles", "hops": [{"hop": "the proton moves to another O", "saddles_on_the_way": 3, "at_the_highest": "a rearrangement on the way", "H_moves_Å": [2.28], "film's_change": {"furthest_move": "Zn by 2.38 Å", "move_over_0.5_Å": "2 Zn, 8 O and 1 In", "bonds_broken": "4 In–O and 4 Zn–O", "bonds_made": "3 In–O, 1 Ga–O and 6 Zn–O"}, "saddle": {"its_unstable_mode_moves_most": "Zn", "hydrogen": [{"nearest_O_Å": 0.972, "next_O_Å": 2.03, "between_those_O_Å": 2.77, "nearest_O's_metals": "Zn at 1.93 Å (4 O), In at 2.17 Å (5 O), Zn at 2.27 Å (5 O)", "Bader_charge_e": 0.59}], "atoms_within_3.5_Å_of_the_moving_H_xyz": "H 0.00 0.00 0.00; O -0.64 0.61 0.41; O 0.79 -0.07 -1.86; Zn -2.00 0.39 -1.40; Zn 2.38 0.02 -0.84; Zn -0.77 0.79 2.33; In 0.10 2.58 -0.14; O 2.12 1.79 -0.04; O 0.21 -1.78 2.32; O -1.75 -1.58 -1.87; O -0.86 2.16 -1.96; Zn 1.30 -2.63 0.94; O 0.15 -3.06 -0.66; In 0.22 -1.88 -2.70; O 2.89 -1.59 0.11; Ga -1.75 -2.82 -0.51", "imaginary_wavenumber_cm⁻¹": 65}, "end": {"hydrogen_is": "a hydroxyl", "hydrogen": [{"nearest_O_Å": 0.989, "next_O_Å": 1.82, "between_those_O_Å": 2.78, "nearest_O's_metals": "Zn at 2.00 Å (5 O), Zn at 2.01 Å (5 O), In at 2.26 Å (5 O)"}]}, "end_over_the_start_eV": {"r²SCAN": 0.3, "HSE06": 0.26, "DD-PBE0": 0.27, "HISS": 0.33, "HSE06, relaxed": 0.28}, "barrier_eV": {"r²SCAN": 0.6, "HSE06": 0.56, "DD-PBE0": 0.57, "HSE06, relaxed": 0.57}, "barrier's_range_across_methods": {"eV": 0.06, "percent_of_their_mean": 11}, "zero-point_change_eV": 0.0, "other_saddles_that_slow_it": [{"over_r²SCAN's_highest_eV": {"r²SCAN": -0.03, "HSE06": -0.04, "DD-PBE0": -0.04, "HISS": -0.03}, "imaginary_wavenumber_cm⁻¹": 110, "zero-point_change_eV": -0.01, "prefactor_THz": {"100 °C": 3.0, "250 °C": 3.6, "400 °C": 4.1}}], "rates": {"100 °C": {"prefactor_THz": 1.9, "log10_of_the_rate_per_second": {"r²SCAN": 4.1, "HSE06": 4.6, "DD-PBE0": 4.5, "HISS": 3.7, "HSE06, relaxed": 4.5}, "range_in_decades": 0.9, "H's_rate_over_D's": 0.8}, "250 °C": {"prefactor_THz": 2.3, "log10_of_the_rate_per_second": {"r²SCAN": 6.5, "HSE06": 6.8, "DD-PBE0": 6.8, "HISS": 6.2, "HSE06, relaxed": 6.7}, "range_in_decades": 0.6, "H's_rate_over_D's": 0.8}, "400 °C": {"prefactor_THz": 2.8, "log10_of_the_rate_per_second": {"r²SCAN": 7.8, "HSE06": 8.1, "DD-PBE0": 8.0, "HISS": 7.6, "HSE06, relaxed": 8.0}, "range_in_decades": 0.5, "H's_rate_over_D's": 0.8}}, "notes": ["Its rates, and H's over D's (in r²SCAN), count the other saddle given too, while the barrier and the prefactor beside them are those of r²SCAN's highest alone. A height over it is from single points at both saddles, as the search left them, with spin tested only at a narrow gap. Relaxed HSE06 takes HSE06's."]}, {"hop": "the proton moves to another O", "saddles_on_the_way": 4, "H_moves_Å": [2.65], "film's_change": {"furthest_move": "Zn by 1.28 Å", "move_over_0.5_Å": "1 Zn, 3 O and 2 In", "bonds_broken": "6 In–O and 1 Zn–O", "bonds_made": "4 In–O, 1 Ga–O and 2 Zn–O"}, "saddle": {"its_unstable_mode_moves_most": "O", "hydrogen": [{"nearest_O_Å": 1.017, "next_O_Å": 1.72, "between_those_O_Å": 2.69, "nearest_O's_metals": "Ga at 1.98 Å (5 O), Zn at 1.99 Å (4 O), Zn at 2.03 Å (4 O)", "Bader_charge_e": 0.62}], "moving_O's_metals": "Zn at 1.83 Å (4 O), In at 2.04 Å (5 O)", "atoms_within_3.5_Å_of_the_moving_O_xyz": "O 0.00 0.00 0.00; H 1.52 -0.75 0.25; Zn -1.14 -0.87 1.14; In 0.25 1.94 -0.57; O 2.33 -1.34 0.07; Zn -1.79 -0.03 -2.07; O 2.37 1.53 -0.61; O 1.13 -0.40 -2.67; O 0.33 -2.14 2.11; Zn 2.63 -0.24 -1.56; O -0.70 1.69 -2.46; Zn 1.32 -3.01 0.63; O -2.79 -0.21 1.90; O -0.63 3.30 0.66; O -1.96 -2.69 0.82; Zn 2.61 1.71 1.49", "imaginary_wavenumber_cm⁻¹": 115}, "end": {"hydrogen_is": "a hydroxyl", "hydrogen": [{"nearest_O_Å": 0.97, "next_O_Å": 2.21, "between_those_O_Å": 2.64, "nearest_O's_metals": "Ga at 1.98 Å (5 O), Zn at 2.02 Å (4 O), Zn at 2.07 Å (4 O)", "Bader_charge_e": 0.58}]}, "end_over_the_start_eV": {"r²SCAN": 0.58, "HSE06": 0.61, "DD-PBE0": 0.61, "HISS": 0.61, "HSE06, relaxed": 0.6}, "barrier_eV": {"r²SCAN": 0.93, "HSE06": 0.94, "DD-PBE0": 0.94, "HISS": 0.95, "HSE06, relaxed": 0.93}, "barrier's_range_across_methods": {"eV": 0.02, "percent_of_their_mean": 3}, "zero-point_change_eV": 0.01, "rates": {"100 °C": {"prefactor_THz": 7.9, "log10_of_the_rate_per_second": {"r²SCAN": 0.3, "HSE06": 0.2, "DD-PBE0": 0.1, "HISS": 0.0, "HSE06, relaxed": 0.3}, "range_in_decades": 0.3, "H's_rate_over_D's": 0.9}, "250 °C": {"prefactor_THz": 9.4, "log10_of_the_rate_per_second": {"r²SCAN": 4.0, "HSE06": 3.9, "DD-PBE0": 3.9, "HISS": 3.8, "HSE06, relaxed": 4.0}, "range_in_decades": 0.2, "H's_rate_over_D's": 0.9}, "400 °C": {"prefactor_THz": 10.0, "log10_of_the_rate_per_second": {"r²SCAN": 6.1, "HSE06": 6.0, "DD-PBE0": 6.0, "HISS": 5.9, "HSE06, relaxed": 6.0}, "range_in_decades": 0.2, "H's_rate_over_D's": 0.9}}}, {"hop": "the proton moves to another O", "saddles_on_the_way": 2, "H_moves_Å": [1.65], "film's_change": {"furthest_move": "Zn by 1.00 Å", "move_over_0.5_Å": "1 Zn and 1 O", "bonds_broken": "2 Zn–O", "bonds_made": "1 Ga–O and 1 Zn–O"}, "saddle": {"its_unstable_mode_moves_most": "H", "hydrogen": [{"nearest_O_Å": 1.191, "next_O_Å": 1.28, "between_those_O_Å": 2.45, "nearest_O's_metals": "Zn at 1.91 Å (4 O), Zn at 2.07 Å (5 O), In at 2.15 Å (5 O)", "Bader_charge_e": 0.61}], "atoms_within_3.5_Å_of_the_moving_H_xyz": "H 0.00 0.00 0.00; O 0.11 0.87 0.81; O -0.50 -0.87 -0.80; Zn -1.41 1.48 -0.46; Zn -0.28 -0.12 2.41; O 2.02 0.42 -1.28; Ga -0.66 -2.35 0.28; In 1.27 -1.36 -1.94; O -2.84 0.36 0.39; O 1.21 -2.65 0.13; In 1.10 2.77 0.67; O 0.27 2.78 -1.25; O -1.17 -2.02 2.06; O -2.16 1.23 -2.27; Zn 3.39 0.46 -0.02", "imaginary_wavenumber_cm⁻¹": 954}, "end": {"hydrogen_is": "a hydroxyl", "hydrogen": [{"nearest_O_Å": 0.99, "next_O_Å": 1.87, "between_those_O_Å": 2.84, "nearest_O's_metals": "Ga at 1.88 Å (4 O), In at 2.24 Å (6 O)", "Bader_charge_e": 0.6}]}, "end_over_the_start_eV": {"r²SCAN": 0.74, "HSE06": 0.78, "DD-PBE0": 0.78, "HISS": 0.85, "HSE06, relaxed": 0.78}, "barrier_eV": {"r²SCAN": 1.01, "HSE06": 1.06, "DD-PBE0": 1.07, "HISS": 1.2, "HSE06, relaxed": 1.05}, "barrier's_range_across_methods": {"eV": 0.19, "percent_of_their_mean": 18}, "zero-point_change_eV": -0.12, "rates": {"100 °C": {"prefactor_THz": 760.0, "log10_of_the_rate_per_second": {"r²SCAN": 1.2, "HSE06": 0.6, "DD-PBE0": 0.4, "HISS": -1.3, "HSE06, relaxed": 0.6}, "range_in_decades": 2.6, "H's_rate_over_D's": 3.5}, "250 °C": {"prefactor_THz": 260.0, "log10_of_the_rate_per_second": {"r²SCAN": 4.7, "HSE06": 4.2, "DD-PBE0": 4.1, "HISS": 2.9, "HSE06, relaxed": 4.3}, "range_in_decades": 1.8, "H's_rate_over_D's": 2.3}, "400 °C": {"prefactor_THz": 160.0, "log10_of_the_rate_per_second": {"r²SCAN": 6.6, "HSE06": 6.3, "DD-PBE0": 6.2, "HISS": 5.2, "HSE06, relaxed": 6.3}, "range_in_decades": 1.4, "H's_rate_over_D's": 1.9}}}], "notes": ["It also shifts to and from a neighbouring place, over less than 0.2 eV and with too low a barrier back to count as a hop."]}, {"charge": "−1", "start": {"hydrogen_is": "H on metal", "hydrogen": [{"nearest_O_Å": 2.107, "its_metals": "In at 1.70 Å (5 O), Ga at 1.88 Å (4 O)", "Bader_charge_e": -0.35}]}, "search": "22 relaxations at neighbouring places, 13 NEBs and 18 saddles", "ionising": "It can give electrons to the conduction band, as it becomes a hydroxyl. In r²SCAN the lowest such way found has its top 0.34 eV over the start. That is only an upper bound, and has no rate, since the band lies well over its true edge at this k-point. That way is lower than any hop that was found at this charge, so in r²SCAN it would probably ionise first.", "hops": [{"hop": "H moves among the metals", "saddles_on_the_way": 1, "H_moves_Å": [1.98], "film's_change": {"furthest_move": "O by 1.28 Å", "move_over_0.5_Å": "4 O and 1 In", "bonds_broken": "1 Ga–O and 2 Zn–O", "bonds_made": "2 In–O and 1 Zn–O"}, "saddle": {"its_unstable_mode_moves_most": "O", "hydrogen": [{"nearest_O_Å": 2.289, "its_metals": "In at 1.75 Å (4 O), Zn at 2.01 Å (4 O)", "Bader_charge_e": -0.35}], "moving_O's_metals": "Ga at 1.79 Å (4 O), Ga at 1.79 Å (4 O)", "atoms_within_3.5_Å_of_the_moving_O_xyz": "O 0.00 0.00 0.00; Ga 1.44 -0.41 0.98; Ga -0.58 0.84 -1.47; H -1.98 -1.20 -0.02; O 0.69 -0.35 2.72; In -1.02 -2.64 0.20; O -2.17 1.66 -0.93; O 2.84 0.60 0.23; O -0.97 -0.31 -2.83; Ga -1.72 2.41 0.72; O 0.53 2.20 -2.07; O 2.35 -1.97 0.69; O -0.11 3.19 0.52; O 0.23 -2.92 -1.54; O -2.33 1.24 2.03; Zn -2.90 -0.60 1.66; Zn 2.57 1.38 -1.74; O 2.19 -0.26 -2.65", "imaginary_wavenumber_cm⁻¹": 87}, "end": {"hydrogen_is": "H on metal", "hydrogen": [{"nearest_O_Å": 2.327, "its_metals": "Zn at 1.75 Å (4 O), In at 1.89 Å (5 O)", "Bader_charge_e": -0.46}]}, "end_over_the_start_eV": {"r²SCAN": 0.48, "HSE06": 0.61, "DD-PBE0": 0.61, "HISS": 0.71, "HSE06, relaxed": 0.6}, "barrier_eV": {"r²SCAN": 0.66, "HSE06": 0.66, "DD-PBE0": 0.65, "HSE06, relaxed": 0.67}, "barrier's_range_across_methods": {"eV": 0.04, "percent_of_their_mean": 6}, "zero-point_change_eV": -0.01, "rates": {"100 °C": {"prefactor_THz": 1.5, "log10_of_the_rate_per_second": {"r²SCAN": 3.2, "HSE06": 3.3, "DD-PBE0": 3.4, "HISS": 3.7, "HSE06, relaxed": 3.1}, "range_in_decades": 0.6, "H's_rate_over_D's": 1.1}, "250 °C": {"prefactor_THz": 1.5, "log10_of_the_rate_per_second": {"r²SCAN": 5.8, "HSE06": 5.8, "DD-PBE0": 5.9, "HISS": 6.1, "HSE06, relaxed": 5.7}, "range_in_decades": 0.4, "H's_rate_over_D's": 1.1}, "400 °C": {"prefactor_THz": 1.4, "log10_of_the_rate_per_second": {"r²SCAN": 7.2, "HSE06": 7.2, "DD-PBE0": 7.3, "HISS": 7.5, "HSE06, relaxed": 7.2}, "range_in_decades": 0.3, "H's_rate_over_D's": 1.1}}, "notes": ["In HSE06, DD-PBE0 and HISS there is little or no barrier back, so the end wouldn't last."]}]}], "note_on_the_runs": "A run of rough relaxations has up to four, with the time of all and the steps of the longest.", "run_times": ["rough r²SCAN relaxations of a search, in our DFT code, 14 runs (169 atoms): 148 to 568 s each on 8 vCPUs (AMD EPYC).", "rough r²SCAN bands, with their saddles and descents, in our DFT code, 76 runs (169 atoms): 92 to 3,009 s each on 8 vCPUs (AMD EPYC, Intel Xeon).", "r²SCAN saddle search and single point, in our DFT code, 5 runs (169 atoms): 286 to 326 s each on 8 vCPUs (AMD EPYC).", "single points in HSE06, DD-PBE0, HISS, with the search for lower states, in our DFT code, 8 runs (169 atoms): 39 to 70 s each on one H200.", "HSE06 saddle search and single point, in our DFT code, 4 runs (169 atoms): 27 to 38 s each on one H200.", "r²SCAN relaxation and single point, in our DFT code, 4 runs (169 atoms): 210 to 351 s each on 8 vCPUs (AMD EPYC).", "HSE06 relaxation and single point, in our DFT code, 4 runs (169 atoms): 23 to 28 s each on one H200.", "the whole cell's rough r²SCAN force constants, by finite differences, in our DFT code, 6 runs (169 atoms): 171 to 219 s each on one H200.", "the whole cell's rough r²SCAN force constants, by finite differences, in our DFT code (169 atoms): 194 s on one H100.", "single points in r²SCAN, HSE06, DD-PBE0, HISS, with the search for lower states, in our DFT code, 2 runs (169 atoms): 41 to 54 s each on one H100."]}